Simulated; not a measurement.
{"title": "NH₃(g) → NH₂* + H*, at neighbouring atoms of two dimers in one row (bare Ge and bare Ge) on Ge(001)-2×1", "sort": "dissociative adsorption", "process": "epitaxy on Ge from the vapour, or its doping, pretreatment or contamination", "equation": "NH₃(g) → NH₂* + H*", "surface": "Ge(001)-2×1: rows of dimers, eight to a cell. It is clean. The site is neighbouring atoms of two dimers in one row (Ge and Ge), which are bare. In the equation, * marks a group on the surface.", "molecules": ["ammonia"], "series": [{"series": "dissociative adsorption, as the reaction changes (crystal: Ge; face: (001)-2×1; cover of the other sites: none; at neighbouring atoms of two dimers in one row (bare Ge and bare Ge))", "what_changes": "the reaction", "here": "NH₃(g) → NH₂* + H*"}, {"series": "dissociative adsorption, as the crystal changes (reaction: NH₃(g) → NH₂* + H*; face: (001)-2×1; cover of the other sites: none; site: neighbouring atoms of two dimers in one row)", "what_changes": "the crystal", "here": "Ge, at neighbouring atoms of two dimers in one row (bare Ge and bare Ge)"}, {"series": "dissociative adsorption, as the site changes (reaction: NH₃(g) → NH₂* + H*; crystal: Ge; face: (001)-2×1; cover of the other sites: none)", "what_changes": "the site", "here": "at neighbouring atoms of two dimers in one row (bare Ge and bare Ge)"}, {"series": "dissociative adsorption, as the site's atoms change (reaction: NH₃(g) → NH₂* + H*; crystal: Ge; face: (001)-2×1; cover of the other sites: none; site: neighbouring atoms of two dimers in one row)", "what_changes": "the site's atoms", "here": "at neighbouring atoms of two dimers in one row (bare Ge and bare Ge)"}], "method": {"slab": "The slab has 7 atomic layers, and was built at the bulk's r²SCAN+rVV10 lattice constants. Its lowest two layers are held, as is the underside's ending of H. The top's reconstruction and cover were chosen, and weren't tested against others. For this record DFT relaxed all but the 64 held atoms of the slab's 144 (Ge₁₁₂H₃₂), in a periodic cell of 16.00 by 16.00 Å at 90° (2.56 nm²) that is 25 Å high.", "dft": "Plane-wave PAW DFT in our DFT code, with a cutoff of 510 eV (around which the plane waves fade out), the single k-point (0.25, 0.25), Gaussian smearing of 0.02 eV and a dipole correction. Each gas is one molecule in a box, at the same cutoff. Structures were converged on r²SCAN+rVV10's own forces, to 0.03 eV/Å unless a doubt says otherwise, by our optimiser, in which a learned potential only chooses the next point. Each energy is then a single point with a search for lower electronic states, magnetic ones included. The values in HSE06-D3(BJ), rev-vdW-DF2 and RPBE are such single points on r²SCAN+rVV10's structures, and not those methods' own minima or saddles. RPBE has no dispersion term, so can put a state that dispersion binds, as it does a large adsorbed molecule, far too high.", "search": "Paths were searched with the potential PET-MAD (PET-MAD-S 1.6, learned from r²SCAN without spin), with D3(BJ) added. From 2 choices of reacting atoms it relaxed 104 poses with the bonds half made, tried to climb from 10 of them to saddles, and drove the bonds from 10 other starts, and found 19 paths, repeats included. 3 of the lowest paths were then tried in DFT. The record gives one that runs downhill from the gas if there is one, and otherwise the lowest, preferring those without side reactions. Each saddle has a negative curvature in DFT, and was followed down on both sides. A lower path, or another reaction altogether, may exist. Any barrier between the gas and the path's start wasn't searched for in DFT.", "zero_point_terms": "They are harmonic, from the vibrations of 11 atoms at and around the reacting bonds, with all the others held. Each is for r²SCAN+rVV10's own states, and needn't suit a method whose value is between others.", "warnings": "The optimiser's points go through the program's interface for dynamics, which can warn of a trajectory's energy whenever the search jumps to an unrelated structure. A real change of electronic state at a given structure shows against its single point, and is then listed as a doubt."}, "known_errors": ["This sort of step missed our check against measurements. Against 3 measured activation energies of hydrides' and HCl's sticking on Si(001) and Ge(001), with zero-point terms added and the lowest of our mechanisms for each, r²SCAN+rVV10 was off by 0.33 eV on average (98% of their mean size), and too low in each. On the same structures the error was 0.26 eV (77%) in HSE06-D3(BJ), 0.21 eV (62%) in rev-vdW-DF2, 0.19 eV (57%) in RPBE. An apparent activation energy of sticking is only a rough measure of the saddle's energy from the gas.", "In 94 random steps of this kind, a second search with two to four times the tries found a path more than 0.1 eV lower, or one with no barrier, in 6, where barriers averaged 1.0 eV. Six slower ones hadn't ended, and neither search can find a mechanism that wasn't among its routes.", "On our structures, mostly of non-metals, VASP's single points repeated 133 of r²SCAN+rVV10's barriers to 0.008 eV on average (1% of their mean size), and 159 reaction energies to 0.012 eV (1%). A finer k-mesh moved such values by under 0.01 eV on average (under 1%), and by 0.17 eV at most.", "Energies are electronic ones, extrapolated to no smearing, with no zero-point, thermal or entropy terms and no spin–orbit coupling. They hold for this slab and coverage, and the slab's size wasn't varied for this case."], "reacting_bonds": {"site_and_mechanism": "NH₂ goes to a surface Ge atom and H to the other", "bonds_to_form": ["N145–Ge11", "H146–Ge15"], "bonds_to_break": ["N145–H146"]}, "outcome": "One saddle was found on the path.", "values": [{"quantity": "barrier", "definition": "The energy of the saddle less that of the path's start.", "eV": {"r²SCAN+rVV10": 1.28, "HSE06-D3(BJ)": 1.44, "rev-vdW-DF2": 1.26, "RPBE": 1.32}, "agreement": "The slab's 3 methods with dispersion span 0.18 eV, or 14% of r²SCAN+rVV10's value.", "zero_point_term_to_add_eV": {"r²SCAN+rVV10": -0.2}}, {"quantity": "saddle's energy from the gas", "definition": "The energy of the saddle less that of the reactants apart. It's negative where the saddle lies below the gas's level.", "eV": {"r²SCAN+rVV10": 0.05, "HSE06-D3(BJ)": 0.25, "rev-vdW-DF2": 0.25, "RPBE": 0.66}, "agreement": "The slab's 3 methods with dispersion agree on the sign, and span 0.20 eV. RPBE, without dispersion, has the same sign as r²SCAN+rVV10.", "zero_point_term_to_add_eV": {"r²SCAN+rVV10": -0.07}}, {"quantity": "reverse barrier", "definition": "The energy of the saddle less that of the path's end.", "eV": {"r²SCAN+rVV10": 0.88, "HSE06-D3(BJ)": 0.94, "rev-vdW-DF2": 0.73, "RPBE": 0.81}, "agreement": "The slab's 3 methods with dispersion span 0.21 eV, or 24% of r²SCAN+rVV10's value.", "zero_point_term_to_add_eV": {"r²SCAN+rVV10": -0.04}}, {"quantity": "adsorption energy", "definition": "The energy of the path's start less that of the reactants apart. It's negative where the gas binds. In that state Ge11–N145 formed already, though none of the step's bonds has parted. Only places near the reacting sites were searched.", "eV": {"r²SCAN+rVV10": -1.23, "HSE06-D3(BJ)": -1.2, "rev-vdW-DF2": -1.01, "RPBE": -0.65}, "agreement": "The slab's 3 methods with dispersion agree on the sign, and span 0.22 eV, or 18% of r²SCAN+rVV10's value. RPBE, without dispersion, has the same sign as r²SCAN+rVV10.", "zero_point_term_to_add_eV": {"r²SCAN+rVV10": 0.13}}, {"quantity": "reaction energy", "definition": "The energy of the path's end less that of the reactants apart. It's negative where the step releases energy. The product is the minimum in which this path ends, and may not be the lowest.", "eV": {"r²SCAN+rVV10": -0.82, "HSE06-D3(BJ)": -0.69, "rev-vdW-DF2": -0.48, "RPBE": -0.14}, "agreement": "The slab's 3 methods with dispersion agree on the sign, and span 0.34 eV, or 41% of r²SCAN+rVV10's value. RPBE, without dispersion, has the same sign as r²SCAN+rVV10.", "zero_point_term_to_add_eV": {"r²SCAN+rVV10": -0.03}}], "rate_constants": {"about": "log₁₀ of rates in s⁻¹ over one saddle at one site, by harmonic transition-state theory. Each takes its method's energies, and r²SCAN+rVV10's quantum vibrations of the atoms that the zero-point terms cover, with those under 50 cm⁻¹ raised to that. The spread is that of the methods with dispersion. It isn't the whole error, since tunnelling, other paths, anharmonic motion and the other atoms' entropy are left out. None is given where a barrier is too low for the theory, or from a molecule that the method binds by under 3kT. They haven't been checked against measurements, and aren't rates of growth or etching.", "tables": [{"of": "From the gas over the saddle. It's for a free site and an ideal gas at 1 Torr, and holds while adsorbed molecules mostly desorb again. None is given where they would mostly fill the site.", "rates": [{"celsius": 300, "log10_per_second": {"r²SCAN+rVV10": 1.9, "HSE06-D3(BJ)": 0.2, "rev-vdW-DF2": 0.1, "RPBE": -3.5}, "spread_in_decades": 1.8}, {"celsius": 400, "log10_per_second": {"r²SCAN+rVV10": 1.9, "HSE06-D3(BJ)": 0.4, "rev-vdW-DF2": 0.4, "RPBE": -2.7}, "spread_in_decades": 1.5}, {"celsius": 500, "log10_per_second": {"r²SCAN+rVV10": 1.9, "HSE06-D3(BJ)": 0.6, "rev-vdW-DF2": 0.6, "RPBE": -2.1}, "spread_in_decades": 1.3}]}, {"of": "From the path's start over the saddle. The molecule can desorb instead, so this doesn't rank gases by how readily they react.", "rates": [{"celsius": 300, "log10_per_second": {"r²SCAN+rVV10": 2.4, "HSE06-D3(BJ)": 0.9, "rev-vdW-DF2": 2.6, "RPBE": 2.1}, "spread_in_decades": 1.7}, {"celsius": 400, "log10_per_second": {"r²SCAN+rVV10": 3.8, "HSE06-D3(BJ)": 2.6, "rev-vdW-DF2": 4.0, "RPBE": 3.5}, "spread_in_decades": 1.4}, {"celsius": 500, "log10_per_second": {"r²SCAN+rVV10": 4.9, "HSE06-D3(BJ)": 3.8, "rev-vdW-DF2": 5.0, "RPBE": 4.7}, "spread_in_decades": 1.2}]}, {"of": "Backwards from the path's end over the saddle.", "rates": [{"celsius": 300, "log10_per_second": {"r²SCAN+rVV10": 4.9, "HSE06-D3(BJ)": 4.4, "rev-vdW-DF2": 6.3, "RPBE": 5.6}, "spread_in_decades": 1.9}, {"celsius": 400, "log10_per_second": {"r²SCAN+rVV10": 6.0, "HSE06-D3(BJ)": 5.6, "rev-vdW-DF2": 7.2, "RPBE": 6.6}, "spread_in_decades": 1.6}, {"celsius": 500, "log10_per_second": {"r²SCAN+rVV10": 6.9, "HSE06-D3(BJ)": 6.4, "rev-vdW-DF2": 7.8, "RPBE": 7.3}, "spread_in_decades": 1.4}]}]}, "states": {"about": "All of these are r²SCAN+rVV10's, unless a key names another method. An atom's number is its place in the cell, and a bonded neighbour is any atom within about 1.3 times the sum of the covalent radii, which at a saddle can be a mere contact. Energies count from the surface before the step, with any arriving gas far away. An imaginary wavenumber is from DFT's curvature along a direction that the optimiser's model gave, so its size is a lower limit. Stiff vibrations are the harmonic ones above 1300 cm⁻¹, of the atoms around the reacting bonds alone. Bader's charges are left out where their basins were doubtful, and on a slab with covalent bonds between like atoms, where their signs can mislead. Löwdin's are on another scale, and are too positive by the electrons that their orbitals miss, as their mean shows. A slab's gap and edges are those of the whole thin slab at its k-points, surface states and underside included, so they aren't the material's own. Those points omit Γ, so they can overstate even the slab's gap, and serve only to compare states. Where a molecule has no bound empty level, its LUMO is a state of its box. The dipole is the whole cell's, and is positive where its positive end is on top.", "in_order": [{"state": "the surface before the step", "is": "a minimum", "bonded_neighbours_Å": {"Ge11": "Ge27 2.44, Ge23 2.44, Ge12 2.53", "Ge15": "Ge27 2.53, Ge31 2.53, Ge16 2.53"}, "loewdin_charges_e": {"Ge11": 0.2, "Ge15": -0.09, "mean of all atoms": 0.03}, "gap_eV": {"r²SCAN+rVV10": 0.72, "HSE06-D3(BJ)": 1.07}, "band_edges_from_the_vacuum_eV": {"r²SCAN+rVV10": {"highest_filled": -5.14, "lowest_empty": -4.41}, "HSE06-D3(BJ)": {"highest_filled": -5.23, "lowest_empty": -4.15}}, "dipole_e_Å": -0.1}, {"state": "the arriving gas", "is": "a molecule of NH₃", "lengths_Å": {"N145–H146": 1.01}, "stiff_vibrations_per_cm": [1670, 1671, 3473, 3592, 3595], "bonded_neighbours_Å": {"N145": "H146 1.01, H147 1.01, H148 1.01", "H146": "N145 1.01"}, "loewdin_charges_e": {"N145": -0.82, "H146": 0.33, "mean of all atoms": 0.04}, "homo_lumo_gap_eV": {"r²SCAN+rVV10": 6.23, "HSE06-D3(BJ)": 6.76}}, {"state": "the path's start", "is": "a minimum", "energy_eV": -1.23, "lengths_Å": {"N145–Ge11": 2.12, "H146–Ge15": 3.63, "N145–H146": 1.02}, "stiff_vibrations_per_cm": [1631, 1642, 3423, 3533, 3547], "bonded_neighbours_Å": {"Ge11": "N145 2.12, Ge23 2.46, Ge27 2.46, Ge12 2.57", "Ge15": "Ge16 2.52, Ge31 2.52, Ge27 2.53", "N145": "H147 1.02, H146 1.02, H148 1.02, Ge11 2.12", "H146": "N145 1.02"}, "loewdin_charges_e": {"Ge11": 0.24, "Ge15": -0.17, "N145": -0.62, "H146": 0.36, "mean of all atoms": 0.03}, "gap_eV": {"r²SCAN+rVV10": 0.73, "HSE06-D3(BJ)": 1.08}, "dipole_e_Å": 0.42}, {"state": "the saddle", "is": "a saddle", "energy_eV": 0.05, "lengths_Å": {"N145–Ge11": 1.95, "H146–Ge15": 1.71, "N145–H146": 1.64}, "angles_deg": {"H146–N145–Ge11": 105, "N145–H146–Ge15": 145}, "imaginary_wavenumber_per_cm": 974, "stiff_vibrations_per_cm": [1545, 3459, 3559], "bonded_neighbours_Å": {"Ge11": "N145 1.95, Ge27 2.45, Ge23 2.52, Ge12 2.57", "Ge15": "H146 1.71, Ge27 2.46, Ge16 2.49, Ge31 2.50", "N145": "H147 1.02, H148 1.02, Ge11 1.95", "H146": "Ge15 1.71"}, "loewdin_charges_e": {"Ge11": 0.32, "Ge15": -0.05, "N145": -0.71, "H146": 0.11, "mean of all atoms": 0.03}, "gap_eV": {"r²SCAN+rVV10": 0.73, "HSE06-D3(BJ)": 1.08}, "dipole_e_Å": 0.18}, {"state": "the path's end", "is": "a minimum", "energy_eV": -0.82, "lengths_Å": {"N145–Ge11": 1.86, "H146–Ge15": 1.53, "N145–H146": 3.87}, "stiff_vibrations_per_cm": [1559, 2069, 3483, 3581], "bonded_neighbours_Å": {"Ge11": "N145 1.86, Ge27 2.47, Ge23 2.49, Ge12 2.58", "Ge15": "H146 1.53, Ge31 2.45, Ge27 2.45, Ge16 2.50", "N145": "H147 1.01, H148 1.01, Ge11 1.86", "H146": "Ge15 1.53"}, "loewdin_charges_e": {"Ge11": 0.4, "Ge15": 0.11, "N145": -0.81, "H146": 0.0, "mean of all atoms": 0.03}, "gap_eV": {"r²SCAN+rVV10": 0.73, "HSE06-D3(BJ)": 1.07}, "dipole_e_Å": -0.04}]}, "structures": {"about": "Positions in Å of the reacting groups and the atoms that hold them, with the vacuum along +z. The slab is periodic in its plane, so two bonded atoms may be printed a cell apart. The minima and saddles are r²SCAN+rVV10's.", "the path's start": "Ge11 8.87 8.00 15.08; Ge12 11.35 8.00 15.77; Ge15 8.62 11.98 15.72; Ge16 11.00 11.99 14.91; Ge23 8.11 5.88 14.08; Ge27 8.11 10.12 14.08; Ge31 8.08 13.87 14.13; N145 7.89 8.01 16.96; H146 8.14 8.84 17.48; H147 8.15 7.19 17.50; H148 6.88 7.99 16.83", "the saddle": "Ge11 8.87 8.17 15.27; Ge12 11.39 8.06 15.77; Ge15 8.69 11.83 15.43; Ge16 11.11 11.98 14.88; Ge23 8.09 6.00 14.25; Ge27 8.16 10.03 13.83; Ge31 8.03 13.90 14.19; N145 8.17 9.02 16.88; H146 8.35 10.63 16.61; H147 8.63 8.74 17.74; H148 7.17 8.91 17.00", "the path's end": "Ge11 8.84 7.99 15.40; Ge12 11.39 7.99 15.78; Ge15 8.72 11.99 15.27; Ge16 11.19 11.99 14.90; Ge23 8.12 5.96 14.15; Ge27 8.08 9.94 14.10; Ge31 8.06 14.01 14.06; N145 8.11 8.20 17.10; H146 8.40 12.05 16.77; H147 8.51 7.56 17.77; H148 7.10 8.08 17.12"}, "run_times": ["relaxations with the learned potential PET-MAD and D3(BJ) (144 atoms): 27 s on 8 vCPUs (AMD EPYC).", "r²SCAN+rVV10 relaxation in our DFT code, with the learned potential PET-MAD choosing the steps, 8 runs (144 to 150 atoms): 69 to 496 s each on 16 vCPUs (AMD EPYC, Intel Xeon).", "r²SCAN+rVV10 single point in our DFT code, with a search for lower electronic states, 9 runs (144 to 148 atoms): 153 to 1,455 s each on 16 vCPUs (AMD EPYC, Intel Xeon).", "search for the step's paths with the learned potential PET-MAD and D3(BJ) (148 atoms): 2,887 s on 16 vCPUs (AMD EPYC).", "r²SCAN+rVV10 relaxation of a molecule in our DFT code, with the learned potential PET-MAD choosing the steps (4 atoms): 12 s on 8 vCPUs (AMD EPYC).", "r²SCAN+rVV10 single point of a molecule in our DFT code, with a search for lower electronic states (4 atoms): 13 s on 8 vCPUs (AMD EPYC).", "r²SCAN+rVV10 search for saddles and their ends in our DFT code, with the learned potential PET-MAD choosing the steps (148 atoms): 1,792 s on 16 vCPUs (AMD EPYC).", "rev-vdW-DF2 single point of a molecule in our DFT code, with a search for lower electronic states (4 atoms): 10 s on 8 vCPUs (AMD EPYC).", "RPBE single point of a molecule in our DFT code, with a search for lower electronic states (4 atoms): 6 s on 8 vCPUs (AMD EPYC).", "HSE06-D3(BJ) single point of a molecule in our DFT code, with a search for lower electronic states (4 atoms): 11 s on 8 vCPUs (AMD EPYC).", "rev-vdW-DF2 single point in our DFT code, with a search for lower electronic states (144 atoms): 121 s on 16 vCPUs (AMD EPYC).", "RPBE single point in our DFT code, with a search for lower electronic states (144 atoms): 123 s on 16 vCPUs (AMD EPYC).", "HSE06-D3(BJ) single point in our DFT code, with a search for lower electronic states (144 atoms): 33 s on one H200.", "rev-vdW-DF2 single points on 3 structures in our DFT code, with a search for lower electronic states (148 atoms): 1,677 s on 16 vCPUs (Intel Xeon).", "RPBE single points on 3 structures in our DFT code, with a search for lower electronic states (148 atoms): 510 s on 16 vCPUs (AMD EPYC).", "HSE06-D3(BJ) single points on 3 structures in our DFT code, with a search for lower electronic states (148 atoms): 129 s on one H100.", "r²SCAN+rVV10 force constants by finite differences in our DFT code, 4 runs (144 to 148 atoms): 932 to 3,435 s each on 16 vCPUs (AMD EPYC, Intel Xeon).", "r²SCAN+rVV10 force constants by finite differences in our DFT code (4 atoms): 40 s on 8 vCPUs (AMD EPYC)."]}